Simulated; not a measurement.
{"formula": "C4H8Cl4O2Re", "space_group": "C2/c", "property": "relaxed structure and formation energy", "method": {"name": "r²SCAN+rVV10", "program": "dft", "known_error": "On molecular and organic crystals with hydrogen in our tests, none with a Hubbard U, it put 14 formation energies 0.1 eV per atom below their measured enthalpies, and made volumes 5% too small, on average. Its competing phases and elements may have used any of our builds. Put on one zero, their energies agreed within 0.13 meV per atom in nine of ten, but about one magnetic run in fifty ended in another state."}, "notes": ["The values with spin–orbit coupling rest on a further run, with no atom moved and the spins started along c. All the others leave it out.", "The hull is built from a list of measured and predicted phases of these elements, in the same method. Most of those were relaxed by a learned potential and then loosely by DFT, which in a few left the potential's cell as it was.", "In our tests the cohesive energies of 22 transition metals missed by 0.4 eV per atom on average, and a compound carries its elements' errors in proportion.", "The formation energy leaves out zero-point energy, which matters with so much hydrogen.", "The cohesive energy is relative to free atoms, and not to free molecules.", "An organic compound can lie far above the hull and still keep, since its bonds change only over high barriers.", "The groups are judged by their atoms' distances, and leave out bonds to metals.", "A label such as H1 counts that element's sites, in the structure's order.", "The formation energy is relative to hcp Re, H₂ molecules, graphite, O₂ molecules and Cl₂ molecules.", "Our list of phases has no other structure of this formula, so none was compared.", "r²SCAN+rVV10 can choose the wrong magnetic order, or give one to a crystal that really has none."], "caution": "Some of these results are doubtful; see the notes after them.", "structure": {"cell": {"a": 21.562, "b": 7.967, "c": 14.99, "beta": 131.86}, "sites": [["Re", "8f", 0.1394, 0.1689, 0.0073], ["H", "8f", 0.0077, 0.3451, 0.0291], ["H", "8f", 0.0172, 0.2365, 0.1868], ["H", "8f", 0.0538, 0.4435, 0.2421], ["H", "8f", 0.0958, 0.4791, 0.1294], ["H", "8f", 0.1353, 0.0196, 0.23], ["H", "8f", 0.1552, 0.1844, 0.3835], ["H", "8f", 0.1989, 0.3537, 0.3646], ["H", "8f", 0.2297, 0.1247, 0.2933], ["C", "8f", 0.0677, 0.3586, 0.1196], ["C", "8f", 0.0658, 0.3276, 0.2171], ["C", "8f", 0.152, 0.2544, 0.318], ["C", "8f", 0.1652, 0.1415, 0.251], ["O", "8f", 0.1227, 0.228, 0.1361], ["O", "8f", 0.1531, 0.119, 0.9137], ["Cl", "8f", 0.004, 0.1805, 0.6324], ["Cl", "8f", 0.132, 0.1034, 0.5523], ["Cl", "8f", 0.1409, 0.4575, -0.0059], ["Cl", "8f", 0.2217, 0.3215, 0.8209]], "relaxed_in": "r²SCAN+rVV10", "before_relaxation": {"source": "a measured one from the Crystallography Open Database", "space_group": "C2/c", "cell": {"a": 22.393, "b": 7.996, "c": 15.22, "beta": 131.72}, "sites": [["Re", "8f", 0.1336, 0.184, 0.0053], ["H", "8f", 0.0145, 0.3454, 0.0537], ["H", "8f", 0.0323, 0.2493, 0.2063], ["H", "8f", 0.0713, 0.4314, 0.2589], ["H", "8f", 0.0888, 0.4727, 0.1334], ["H", "8f", 0.1391, 0.0286, 0.2337], ["H", "8f", 0.158, 0.1778, 0.3775], ["H", "8f", 0.1994, 0.3315, 0.3665], ["H", "8f", 0.2215, 0.122, 0.2898], ["C", "8f", 0.0703, 0.358, 0.1291], ["C", "8f", 0.0755, 0.3258, 0.2294], ["C", "8f", 0.1566, 0.2461, 0.3219], ["C", "8f", 0.1644, 0.1391, 0.249], ["O", "8f", 0.123, 0.2321, 0.1384], ["O", "8f", 0.142, 0.1447, 0.9067], ["Cl", "8f", 0.004, 0.1977, 0.6261], ["Cl", "8f", 0.1273, 0.0911, 0.5434], ["Cl", "8f", 0.1368, 0.4716, 0.0019], ["Cl", "8f", 0.2317, 0.3131, 0.831]]}}, "values": {"formation_energy_eV_per_atom": -0.542, "energy_above_hull_meV_per_atom": 133, "cohesive_energy_eV_per_atom": 4.15, "band_gap_eV": 1.26, "gap_is_direct": false, "least_direct_gap_eV": 1.3, "density_g_per_cm3": 2.88, "volume_Å3_per_atom": 12.62, "magnetic_order": "antiferromagnetic", "kind_of_order_is_decided_in_this_method": false, "net_moment_μB_per_formula_unit": 0.0, "formation_energy_with_spin_orbit_eV_per_atom": -0.538, "band_gap_with_spin_orbit_eV": 1.19, "covalent_groups_of_non_metals_per_formula_unit": {"C4H8O": 1}, "dimensions_of_bonding": 0, "is_polar": false, "nearest_neighbours_Å": {"H–C": 1.09, "C–O": 1.47, "Re–O": 1.66, "Re–Cl": 2.31}, "neighbours": {"Re": "2 O at 1.66 and 2.24 Å and 4 Cl at 2.31 Å [ReO₂Cl₄ octahedron, uneven bonds, angles 82 to 98°]", "H1, H2, H3, H4, H5, H6, H7 and H8": "1 C at 1.09 Å", "C1 and C4": "2 H at 1.09 Å (110° apart), 1 O at 1.47 to 1.48 Å and 1 C at 1.51 Å (O–C–C 105°)", "C2 and C3": "2 H at 1.09 Å (109° apart) and 2 C at 1.51 to 1.53 Å (C–C–C 102 to 103°)", "O1": "2 C at 1.47 and 1.48 Å (109° apart) and 1 Re at 2.24 Å", "O2": "1 Re at 1.66 Å", "Cl1, Cl2, Cl3 and Cl4": "1 Re at 2.31 Å"}, "lowest_mixture_of_other_formulas": [{"formula": "(H3O)Cl", "space_group": "R3m", "share_of_atoms": 0.526, "formation_energy_eV_per_atom": -0.969, "structure_is_from": "the Materials Project"}, {"formula": "C", "share_of_atoms": 0.175}, {"formula": "ReCl3", "space_group": "R-3m", "share_of_atoms": 0.14, "formation_energy_eV_per_atom": -0.916, "structure_is_from": "the Materials Project"}, {"formula": "CH4", "space_group": "I-43m", "share_of_atoms": 0.132, "formation_energy_eV_per_atom": -0.258, "structure_is_from": "the Materials Project"}, {"formula": "Re2C", "space_group": "P6_3/mmc", "share_of_atoms": 0.026, "formation_energy_eV_per_atom": -0.104, "structure_is_from": "the Materials Project"}], "energy_above_that_mixture_meV_per_atom": 133}, "measured": ["Measured at 193 K: a = 22.393 Å, b = 7.996 Å, c = 15.220 Å and β = 131.72° (Noh and Girolami, Dalton Transactions, 2007; COD 7005088). The relaxed volume is 5.7% smaller. In the measured cell, the relaxed fractional coordinates put the farthest atom 0.31 Å from its measured place.", "Measured: volume 13.38 Å³/atom (193 K, diffraction)."], "notes_on_the_results": {"notes": ["DFT reaches this structure both by itself and after a learned potential has taken the relaxation's first steps. No distortion of lower symmetry was looked for, except any that an order of spins or orbitals brings, so the crystal may be unstable against one.", "Its volume ends 6% smaller than in the measured structure from which it began. The calculation leaves out thermal and zero-point expansion.", "The strongest bonds, judged by their lengths, form separate ReH₈C₄O₂Cl₄ groups, and the shortest contact between those is H–H at 2.35 Å. Between atoms other than H it is O–Cl at 3.08 Å.", "The relaxed crystal is itself among the listed phases, and the Materials Project or the COD lists a sample in its space group.", "The magnetic order is undecided, since the lowest states are too close to rank with confidence.", "The gap depends on the order: in r²SCAN+rVV10 and on the same k-points, another state, with a net moment of 0.5 μB per formula unit, has a gap that is 0.05 eV narrower.", "The band gap is indirect, from Γ to the zone-boundary point k = (0.5, 0.5, −0.5). The least direct gap lies at the zone-boundary point k = (0.5, 0.5, −0.5). Here k is in the reciprocal axes of the conventional cell.", "Where a spin is spread over several atoms, as here, the gap in r²SCAN+rVV10 was typically about half of HSE06's in our tests."]}, "run_times": {"relaxation_and_ground_state": ["The learned potential PET-MAD, first guess at the structure, which DFT may not use (76 atoms): 54 s on 4 vCPUs (AMD EPYC).", "r²SCAN+rVV10 single point, 13 runs: from 10 s (76 atoms, 12 k-points, light settings) to 40 s (152 atoms, 8 k-points, spin-polarised, light settings) on 16 vCPUs, summing to 5.8 min.", "r²SCAN+rVV10 relaxation, 6 runs (76 atoms, spin-polarised): from 34 s (12 k-points, 2 steps) to 2.2 min (45 k-points, 2 steps) on 16 vCPUs (Intel Xeon), summing to 7.4 min.", "r²SCAN+rVV10 single point with band energies, 3 runs (76 atoms, spin-polarised): from 47 s (12 k-points, bands at 11 k-points) to 3.3 min (45 k-points, bands at 51 k-points) on 16 vCPUs (Intel Xeon), summing to 6.3 min.", "r²SCAN+rVV10+SOC single point with band energies (76 atoms, 12 k-points, bands at 11 k-points): 2.9 min on 16 vCPUs (Intel Xeon).", "Together these used 6.1 vCPU-hours."]}}